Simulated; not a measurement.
{"formula": "SrPd2Cu3", "space_group": "P6/mmm", "property": "surface energy and work function", "of": {"face": "(1 0 -1 0)", "terminations": ["SrCu, with Pd at 1.52 Å beneath it as cut", "Pd, with 2 Cu at 0.76 Å beneath it as cut"]}, "method": {"name": "r²SCAN on a slab", "program": "dft", "known_error": "In our r²SCAN tests, work functions were 0.2 eV too low on average and up to 0.7 (37 faces of 16 crystals), and five elements' mean surface energies within 21% of measurement; compounds' are untested."}, "notes": ["The surface stress is rough: in our test on one face of a metal, it went from 0.8 to 1.9 N/m with the mesh and the thickness.", "The slab's two sides differ, so its energy and stress are their means, and any pair of numbers is in the order of the terminations.", "The slab is bare and stoichiometric. A learned potential (PET-OMat) chose its cut and starting positions, from which r²SCAN relaxed it, with its middle held. A reconstruction may have been missed, and no other thickness was tried."], "structure": {"cell": {"a": 5.256, "c": 4.203}, "sites": [["Sr", "1a", 0, 0, 0], ["Pd", "2c", "1/3", "2/3", 0], ["Cu", "3g", 0.5, 0, 0.5]], "relaxed_in": "r²SCAN", "starting_structure": "a calculated one from the Open Quantum Materials Database", "slab": {"atoms": 18, "thickness_A": 13.7, "surface_cell": {"a": 4.2, "b": 5.26, "gamma": 90.0}}}, "values": {"mean_surface_energy_J_per_m2": 1.26, "work_function_eV": [2.73, 4.87], "mean_tensile_surface_stress_averaged_over_directions_N_per_m": 0.8, "outer_atoms_move_out_from_slab_middle_A": [{"Cu": -0.18, "Sr": 0.05}, {"Pd": -0.2}]}, "ground_state": {"method": "r²SCAN", "program": "dft", "energy_above_hull_meV_per_atom": 28, "magnetic_order": "none"}, "notes_on_the_results": {"notes": ["The cut breaks 18.1 Sr–Cu (3.36 Å), 13.6 Sr–Pd (3.03 Å), 9.1 Cu–Cu (2.63 Å), 9.1 Pd–Cu (2.59 Å) and 4.5 Pd–Pd (3.03 Å) bonds per nm², for the two new faces together.", "Another cut of this face gives 1.33 J/m²."]}, "run_times": {"this_property": ["The learned potential PET-OMat, first guess at the structure, which DFT may not use (6 atoms): 9 s on 4 vCPUs (AMD EPYC).", "The learned potential PET-OMat, screening and relaxations of candidate slabs, 4 runs (at most 112 atoms): from 45 s (1 face) to 2.4 min (12 faces) on 16 vCPUs, summing to 4.8 min.", "r²SCAN relaxation in a fixed cell, 6 runs (cell with vacuum): from 13 s (24 atoms, 49 k-points, 4 steps) to 2.6 min (60 atoms, 24 k-points, 4 steps) on 16 vCPUs, summing to 7.3 min.", "r²SCAN single point, 8 runs: from 20 s (18 atoms, 143 k-points, cell with vacuum) to 3.0 min (60 atoms, 54 k-points, cell with vacuum) on 16 vCPUs (AMD EPYC), summing to 9.4 min.", "r²SCAN single point, 3 runs (6 atoms): from 16 s (1,936 k-points) to 57 s (2,541 k-points) on 4 vCPUs (AMD EPYC), summing to 2.0 min.", "Together these used 5.9 vCPU-hours.", "These runs were for 6 cuts of its faces together."]}}